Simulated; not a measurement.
{"formula": "Gd2IrPb", "space_group": "P4/mmm", "property": "optical response and colour of a metal", "method": {"name": "r²SCAN", "program": "dft", "known_error": "In our tests on 21 metals, its reflectance near 633 nm missed the measured one by 4 percentage points in the median, but by 19 to 28 in copper, TiN and AuAl₂, and in an earlier test by 38 in VN."}, "notes": ["The spectrum is that of independent particles, without local fields or spin–orbit coupling. The free electrons' damping isn't calculated, but taken as 0.1 eV. The transitions between bands are smeared by 0.1 eV, and their lifetimes, which would smooth peaks and dips, are left out.", "A reflectance is a flat surface's at normal incidence, and the colour is that of its mirror reflection in daylight. They and ε are means over polarisations. The film is free-standing and has that mean ε, and the sunlight is AM1.5G. The sphere is far smaller than the wavelength, and a value for a range is a mean over photon energy.", "These are the figures of the magnetic order that is given, and can change much with that order. The plasma energy and colour can be far off if the moments are false. r²SCAN misplaces the f levels of Gd, so the transitions from or to them are unreliable.", "The lowest plasmon is taken as the first energy at which ε₁ rises through zero with an ε₂ under 2, or under 5 if that zero is sharp. The strongest peak of energy loss can lie far higher. Over 8 eV ε₁ often grazes zero, so the plasmon can be many eV wide, and another zero could have counted. Its energy hasn't been tested against measurement.", "The remaining notes are on the crystal's structure and ground state.", "r²SCAN can give a metal moments that are too large, or that the real one lacks, and can choose the wrong order."], "structure": {"cell": {"a": 3.434, "c": 8.334}, "sites": [["Gd", "2g", 0, 0, 0.2075], ["Ir", "1c", 0.5, 0.5, 0], ["Pb", "1d", 0.5, 0.5, 0.5]], "relaxed_in": "r²SCAN", "starting_structure": "a calculated one from the Alexandria database"}, "values": {"unscreened_plasma_energy_of_free_electrons_eV": 4.13, "least_unscreened_plasma_energy_over_polarisations_eV": 1.88, "polarisation_of_plasmon_and_onset": "across c", "lowest_plasmon_eV": 12.24, "interband_onset_eV": null, "reflectance_percent": {"450 nm": 49, "550 nm": 54, "633 nm": 55, "650 nm": 54}, "permittivity_at_633_nm": {"ε1": -0.85, "ε2": 21}, "interband_ε2": {"0.5 eV": 47, "0.75 eV": 44, "1 eV": 47, "1.25 eV": 34, "1.5 eV": 25, "2 eV": 21, "3 eV": 14, "5 eV": 9.1}, "plasmonic_quality_−ε1/ε2_at_633_nm": 0.04, "colour_CIELAB": {"L*": 79, "a*": -1, "b*": 5, "C*": 5}, "sunlight_absorbed_by_an_opaque_piece_percent": 41, "daylight_through_a_10_nm_film_percent": 24, "width_of_hyperbolic_range_eV": 0.08, "absorption_of_a_small_sphere_in_water_um2_per_um3": {"400 to 700 nm": 15, "700 to 1350 nm": 5.1}, "mean_interband_ε2_from_800_to_2500_nm": 40}, "ground_state": {"method": "r²SCAN", "program": "dft", "energy_above_hull_meV_per_atom": 59, "magnetic_order": "antiferromagnetic"}, "notes_on_the_results": {"notes": ["The free electrons' plasma energy is 4.13 eV (4.9 across c and 1.9 along c). The plasmon is given for light polarised across c, where the crystal conducts best. That polarisation's ε₁ first rises through zero at 0.68 eV, but with an ε₂ of 31 that is too damped to count as a plasmon. The lowest zero that is sharp, or has little loss, is the plasmon at 12.24 eV.", "For light polarised across c, the ε₂ of the transitions between bands is already over 1 at 0.3 eV, the lowest energy that is looked at, so no onset is given. A clear window, in which it stays under 1 just above the plasmon, is looked for only where the plasmon lies under 5 eV.", "At 633 nm, by axis, ε is −3.2 + 24i across c and 3.9 + 16i along c. Depending on the polarisation, it reflects 59% across c and 47% along c, a contrast of 12 points.", "The absorption of a small sphere of it in water has no strong, clear peak between 0.5 and 5 eV, but rises to 60 μm² per μm³ by 5 eV. The sphere's plasmon needs ε₁ near −3.5 and a small ε₂.", "From 0.36 eV to 0.44 eV the crystal is hyperbolic: ε₁ is negative for one polarisation and positive for another, and in both larger in size than ε₂. The loss matters least at 0.40 eV, where ε is −118 + 59i across c and 73 + 66i along c. Its lower end is set by the positive ε₁, and just beyond it ε is 61 + 62i along c. Its upper end is set by the positive ε₁, and just beyond it ε is 81 + 85i along c."]}, "run_times": {"this_property": ["r²SCAN single point with independent-particle optics (8 atoms, 1,152 k-points, 288-point k-mesh for the optics, 184 bands, k·p interpolation between the k-points, spin-polarised): 2.7 min on 16 vCPUs (Intel Xeon)."]}}